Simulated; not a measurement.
{"film": "amorphous In–Zn oxide (In:Zn = 2:1)", "defect": "one added H", "method": "Plane-wave PAW DFT in VASP 6.6.1, with the potentials In_d, Ga_d_GW, Zn, O and H, at 450 eV, in a periodic amorphous cell of about 72 metal atoms, made self-consistent at the one k-point (¼, ¼, ¼). Each run begins with a rough one in PBEsol, which in a charged cell gives a BRMIX warning, as it starts from neutral atoms. Every run is a single point at a structure that r²SCAN relaxed in our DFT code, in a cell that a learned potential had quenched. A defect's structure is a minimum from a search about one site. It needn't be the lowest there, nor its charge the stable one. The cell has one defect for about 100 O, and a uniform background cancels any charge. Its O are matched to the perfect film's by the least movement, which also names any vacant site, and a distance from the defect is from the nearest of that site and its H. r²SCAN and LAK are meta-GGAs, and HSE06 is a screened hybrid. A shift is a core electron's binding energy, as XPS sees it, less its element's mean in the perfect cell. An initial-state shift has no hole, and is that of the depth of r²SCAN's 1s level, for the metals too. A shift with the hole comes from the cost in total energy of taking an electron from one atom's O 1s, In 3d, Ga 2p or Zn 2p shell and out of the cell, while the valence electrons relax, without spin, and the atoms and the other core electrons are held. That cost less the 1s level's depth is set against its mean over eight O, or two atoms of that metal, drawn at random from the perfect cell, and the difference is added to the initial-state shift. A defect's cell is aligned with the perfect one on the levels of the half of the atoms that lie furthest from the defect. The atoms described are any hydroxyl's O, the nearest metal to any H on metal and, where electrons are trapped, the nearby metal or pair of metals whose spheres gain most s electrons in r²SCAN. Beside an H, those must also match the metals that hold the electrons in our DFT code. If that leaves no O or no metal, the most changed one is added, which is that within 4 Å whose 1s level the defect moves most, up or down. In, Ga and Zn count as bonded to O within 2.65, 2.35 and 2.5 Å, and to H within 2.45, 2.2 and 2.25, and H to O within 1.3.", "film's_making": "The film is modelled by 8 cubic, periodic and stoichiometric cells of 168 atoms, with no surface and no hydrogen of their own. A learned potential cooled each from a melt, at 30 K/ps from 1,900 to 700 K, at no pressure. Most compositions were cooled more slowly, but those like this one then tend to crystallise. r²SCAN relaxed the cells to zero pressure, though a cube keeps a shear stress of about 1 GPa, and aged them: it put a vacancy (neutral, and +2) or a proton at each O, or a hydride beside each metal atom, relaxed, undid that and relaxed again, and kept any form that was over 0.04 eV lower with no O–O or metal–metal bond. A wider search can still find lower ones. A sputtered or ALD film isn't made so, and its structure may differ.", "known_errors": "An initial-state shift can have the wrong sign beside a defect: in our first 450 or so defects, r²SCAN's hole added 0.4 to 1.0 eV at a hydroxyl, and took 0.3 to 1.0 eV from a metal with trapped electrons, 0.2 ± 0.1 from a hydride's metal and 0.1 ± 0.2 from an O beside a vacancy. Beside a charged defect that was alone, with no free carriers, the shifts would be roughly 0.2 eV higher for each positive charge and lower for each negative one, which can be 100% of them, and that isn't added. The few drawn atoms leave the zero of the shifts with a hole unsure by about 0.04 eV, or 8% of a shift of 0.5 eV. In five defects' cells, a cutoff of 600 eV or four k-points moved r²SCAN's shifts by at most 0.01 eV, or 2% of their mean size. Between gases, such shifts were within about 5% of those of PySCF with all electrons, though each metal had only two or three gases. No larger cell was tried, and no second code has repeated a film.", "lab_check": "Against hydroxyls' measured O 1s shifts in eight crystalline hydroxides and oxyhydroxides, r²SCAN's were 14% (0.16 eV) off on average, mostly too small, which passes our bar of 25%. LAK's and HSE06's were 12% off. In amorphous InGaZnO₄, ZnGa₂O₄ and ZnAl₂O₄, seven separations of O 1s from a metal's line, less the same in that metal's own oxide, were 92% (0.23 eV) off in r²SCAN, which misses that bar, though the sources themselves scatter by 0.1 to 0.3 eV. The shifts of metal–metal bonds in GaSe and InSe had the right sign and were 33% too small, but are too few for a test. No shift at a vacancy or a hydride was checked.", "series": "XPS shifts: added H atoms in amorphous In–Zn oxide (In:Zn = 2:1)", "cell": {"name": "cell 8, site 113", "atoms_with_no_defect": "In48 Zn24 O96", "side_Å": 13.08, "film's_density_g/cm³": 6.48}, "charge": "−1", "hydrogen_is": "a hydroxyl", "atoms_within_4_Å_of_the_defect_or_described_below,_by_their_numbers_in_this_cell,_xyz_in_Å": "H 168: 0.00 0.00 0.00; O 132: -0.44 0.82 -0.25; Zn 51: -2.37 0.33 0.03; O 104: 0.67 0.91 2.20; In 33: 1.02 2.27 0.50; O 115: 1.70 -1.75 -1.24; O 122: -2.09 -1.48 -1.03; O 82: 2.37 1.22 -0.83; O 113: -2.05 -0.24 1.90; Zn 54: 1.70 0.11 -2.24; Zn 59: -0.67 1.59 -2.25; Zn 62: 2.23 -1.66 0.69; In 35: -0.32 -2.21 -1.93; O 153: -0.16 -0.19 -2.97; In 26: -0.25 -0.96 2.87; O 80: 0.67 -2.41 1.74; O 130: -2.59 1.36 -1.80; O 123: 0.42 3.12 -1.43; In 40: -1.73 1.75 2.67; O 159: 3.59 -0.39 1.43; In 16: -1.51 4.41 1.91", "about_this_form": ["A wider search in r²SCAN has since found a lower form at this site and charge.", "In r²SCAN this form's highest filled level lies over the conduction edge or within 0.3 eV of it, so in a larger cell the band may take its electrons.", "Its H is bonded as at charge +1, and metals nearby trap the two further electrons. Except in Ga-rich films with no In, such forms nearly always lie over their site's form at +1 in HSE06, even with the Fermi level at the conduction edge.", "The film doesn't go back once this defect is undone, so its changes include a lasting rearrangement."], "atoms": [{"line": "O 1s of atom 132", "is": "a hydroxyl's O", "neighbours_(and_how_many_O_each_metal_has)": "Zn at 2.01 Å (5 O), Zn at 2.15 Å (5 O), In at 2.19 Å (6 O); H at 0.965 Å", "from_the_defect_Å": 0.96, "in_the_perfect_film": "Zn at 1.99 Å (4 O), In at 2.14 Å (6 O), In at 2.15 Å (4 O), In at 2.29 Å (6 O)", "moved_from_there_Å": 2.32, "initial-state_shift_in_r²SCAN_eV": 0.5, "of_which_the_change_from_the_perfect_film_eV": 0.34, "shift_with_the_hole_eV": {"r²SCAN": 1.34, "LAK": 1.47, "HSE06": 1.34}}, {"line": "In 3d of atom 40", "is": "a metal with a share of the trapped electrons", "neighbours": "O at 2.15, 2.15, 2.19 and 2.59 Å; nearest metal In at 2.78 Å", "from_the_defect_Å": 3.63, "in_the_perfect_film": "O at 2.12, 2.13, 2.14, 2.17, 2.21 and 2.41 Å; nearest metal Zn at 2.93 Å", "moved_from_there_Å": 0.26, "s_electrons_gained_in_r²SCAN": 0.18, "initial-state_shift_in_r²SCAN_eV": 0.41, "of_which_the_change_from_the_perfect_film_eV": 0.36, "shift_with_the_hole_eV": {"r²SCAN": -0.21, "LAK": -0.23, "HSE06": -0.27}}, {"line": "In 3d of atom 16", "is": "a metal with a share of the trapped electrons", "neighbours": "O at 2.05, 2.08 and 2.14 Å; nearest metal In at 2.78 Å", "from_the_defect_Å": 5.04, "in_the_perfect_film": "O at 2.03, 2.08, 2.10 and 2.15 Å; nearest metal In at 3.07 Å", "moved_from_there_Å": 0.29, "s_electrons_gained_in_r²SCAN": 0.06, "initial-state_shift_in_r²SCAN_eV": 0.45, "of_which_the_change_from_the_perfect_film_eV": -0.19, "shift_with_the_hole_eV": {"r²SCAN": -0.04, "LAK": -0.11, "HSE06": -0.07}}], "other_atoms_within_4_Å": {"columns": "the atom (and its neighbours), its distance from the defect in Å, its initial-state shift in r²SCAN, and the change in that from the perfect film, in eV", "rows": ["Zn 51 (5 O, was 4 O) 2.40 0.12 -0.13", "O 104 (In4) 2.47 -0.34 -0.28", "In 33 (6 O) 2.54 0.04 -0.18", "O 115 (InZn3) 2.74 0.08 0.02", "O 122 (In3Zn, was In3) 2.76 0.34 0.48", "O 82 (In3Zn) 2.79 -0.20 -0.17", "O 113 (In3Zn) 2.81 -0.09 0.17", "Zn 54 (5 O) 2.81 -0.02 -0.03", "Zn 59 (5 O, was 4 O) 2.84 -0.38 -0.46", "Zn 62 (4 O) 2.87 0.22 0.06", "In 35 (5 O) 2.96 -0.10 0.23", "O 153 (In2Zn2) 2.98 -0.21 -0.15", "In 26 (6 O) 3.04 -0.04 -0.14", "O 80 (In2Zn) 3.05 -0.33 -0.04", "O 130 (In2Zn2) 3.43 0.04 -0.42", "O 123 (In3Zn) 3.46 -0.48 -0.33", "O 159 (In3Zn) 3.89 0.39 -0.06"]}, "initial-state_shifts_in_r²SCAN_of_the_cell's_95_O_other_than_a_hydroxyl's": {"mean_change_from_the_perfect_film_of_the_10_within_4_Å_eV": -0.08, "greatest_eV": {"here": 0.79, "at_the_same_sites_in_the_perfect_film": 0.82}, "number_over_+0.8_eV": {"here": 0, "at_the_same_sites_in_the_perfect_film": 1}}, "rough_addition_to_the_shifts_beside_the_defect_if_it_were_alone,_with_no_background_or_free_carriers,_as_a_point_charge_in_the_film's_calculated_static_permittivity_eV": -0.18, "mean_seconds_for_one_hole_on_16_vCPUs,_with_the_last_two_starting_from_r²SCAN's_orbitals": {"the start in PBEsol": 206, "r²SCAN": 512, "LAK": 422, "HSE06": 2209}, "run_times": ["r²SCAN ground state, with core levels and field gradients, in VASP, 2 runs (168 to 169 atoms): 731 to 753 s each on 16 vCPUs (AMD EPYC, Intel Xeon).", "single points with a core hole in r²SCAN, then LAK, then HSE06, in VASP, 3 runs (169 atoms): 3,247 to 3,403 s each on 16 vCPUs (AMD EPYC, Intel Xeon).", "LAK ground state, with core levels and field gradients, in VASP (169 atoms): 805 s on 16 vCPUs (AMD EPYC).", "HSE06 ground state, with core levels and field gradients, in VASP (169 atoms): 2,641 s on 16 vCPUs (AMD EPYC)."]}